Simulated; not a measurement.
{"series": "Core levels of the products of the adsorption of fluorinating gases on bare RuAl(110)", "what_changes": "the gas", "about": "These values are gathered from the members' own records, and the series may have further members that aren't given here. A pair of members is compared in the methods that have both. The methods disagree on it if two put it in opposite orders, each by more than any stated margin, and it's otherwise too close to tell if one is within that margin. Signs are counted likewise. A percentage is null where the mean size is within the margin. Agreement between methods doesn't show that they're right.", "quantities": [{"quantity": "F 1s binding energy from the Fermi level, in eV", "methods_and_checks": ["Plane-wave PAW DFT in VASP 6.6.1, as the difference of total energies with and without a core hole, corrected on a surface for the hole's periodic images. Each functional takes the same structure, which r²SCAN+rVV10 in our DFT code relaxed, mostly from a learned potential's proposal. Each element's binding energies are tied to one measured line, so the functionals' agreement on their size shows little, and it's their changes between members that test them. The runs have a frozen core, and on our test molecules r²SCAN's 2p shifts of Al, Si, P and S were on average 6 to 7% larger than all-electron PySCF's, by up to 0.6 eV, and some metals' were off by as large a share or more. A small shift whose initial- and final-state parts nearly cancel can be off by a larger one. A member with unlike atoms of an element gives the sort that its note names. Unless the quantity names an element, that atom can be of another element from one member to the next, as the one that binds comes first. Outside metals each face has its own zero, its vacuum level, so a change of binding energy between faces includes that of their potentials, and spectra wouldn't show it as it stands. Members can differ in their site and coverage, and their own records have the known errors."], "members": [{"member": "HF", "note": "1s of F, bonded to Al and Ru of the surface; its sort is unchecked against measurements", "r²SCAN": 684.25, "RPBE": 684.19, "PBEsol": 684.3}, {"member": "F2", "note": "1s of F, bonded to Al and Ru of the surface; its sort is unchecked against measurements", "r²SCAN": 684.24, "RPBE": 684.17, "PBEsol": 684.28}, {"member": "NF3", "note": "1s of F, bonded to Al and 2 Ru of the surface; its sort is unchecked against measurements", "r²SCAN": 684.38, "RPBE": 684.3, "PBEsol": 684.4}, {"member": "SF4", "note": "1s of F, bonded to Al and 2 Ru of the surface; its sort is unchecked against measurements", "r²SCAN": 684.22, "RPBE": 684.17, "PBEsol": 684.31}, {"member": "SF6", "note": "1s of F, bonded to 2 Al of the surface; its sort is unchecked against measurements", "r²SCAN": 684.78, "RPBE": 684.7, "PBEsol": 684.81}, {"member": "ClF3", "note": "1s of F, bonded to Al of the surface; its sort is unchecked against measurements", "r²SCAN": 684.12, "RPBE": 684.06, "PBEsol": 684.16}, {"member": "XeF2", "note": "1s of F, bonded to Al of the surface; its sort is unchecked against measurements", "r²SCAN": 684.09, "RPBE": 684.03, "PBEsol": 684.14}], "agreement": {"margin": 0.1, "all methods": {"on_each_member's_sign": {"agree": 7, "disagree": 0}, "on_each_pair's_order": {"agree": 14, "disagree": 0, "too_close_to_tell": 7}}, "RPBE against r²SCAN": {"on_each_member's_sign": {"agree": 7, "disagree": 0}, "on_each_pair's_order": {"agree": 16, "disagree": 0, "too_close_to_tell": 5}, "mean_difference": -0.0657, "mean_absolute_difference_as_percent_of_the_mean_size": 0.0, "mean_absolute_difference_in_changes_between_members_as_percent_of_their_mean_size": 5.3}, "PBEsol against r²SCAN": {"on_each_member's_sign": {"agree": 7, "disagree": 0}, "on_each_pair's_order": {"agree": 14, "disagree": 0, "too_close_to_tell": 7}, "mean_difference": 0.0457, "mean_absolute_difference_as_percent_of_the_mean_size": 0.0, "mean_absolute_difference_in_changes_between_members_as_percent_of_their_mean_size": 9.9}}}, {"quantity": "shift of the named atom's line from the free molecule's, in eV", "methods_and_checks": ["Plane-wave PAW DFT in VASP 6.6.1, as the difference of total energies with and without a core hole, corrected on a surface for the hole's periodic images. Each functional takes the same structure, which r²SCAN+rVV10 in our DFT code relaxed, mostly from a learned potential's proposal. Each element's binding energies are tied to one measured line, so the functionals' agreement on their size shows little, and it's their changes between members that test them. The runs have a frozen core, and on our test molecules r²SCAN's 2p shifts of Al, Si, P and S were on average 6 to 7% larger than all-electron PySCF's, by up to 0.6 eV, and some metals' were off by as large a share or more. A small shift whose initial- and final-state parts nearly cancel can be off by a larger one. A member with unlike atoms of an element gives the sort that its note names. Unless the quantity names an element, that atom can be of another element from one member to the next, as the one that binds comes first. Outside metals each face has its own zero, its vacuum level, so a change of binding energy between faces includes that of their potentials, and spectra wouldn't show it as it stands. Members can differ in their site and coverage, and their own records have the known errors."], "members": [{"member": "HF", "note": "1s of F, bonded to Al and Ru of the surface; counted from free HF's F bonded to H; its sort is unchecked against measurements", "r²SCAN": -5.31, "RPBE": -5.54, "PBEsol": -5.22}, {"member": "F2", "note": "1s of F, bonded to Al and Ru of the surface; counted from free F2's F bonded to F; its sort is unchecked against measurements", "r²SCAN": -7.77, "RPBE": -7.92, "PBEsol": -7.77}, {"member": "NF3", "note": "1s of F, bonded to Al and 2 Ru of the surface; counted from free NF3's F bonded to N; its sort is unchecked against measurements", "r²SCAN": -5.67, "RPBE": -5.72, "PBEsol": -5.57}, {"member": "SF4", "note": "2p3/2 of S in FS, bonded to F, and to 2 Ru of the surface; counted from free SF4's S bonded to 4 F; its sort is unchecked against measurements", "r²SCAN": -9.66, "RPBE": -9.39, "PBEsol": -9.15}, {"member": "SF6", "note": "2p3/2 of S in F3S, bonded to 3 F, and to Ru of the surface; counted from free SF6's S bonded to 6 F; its sort is unchecked against measurements", "r²SCAN": -8.28, "RPBE": -8.09, "PBEsol": -7.88}, {"member": "ClF3", "note": "2p3/2 of Cl, bonded to Al and 2 Ru of the surface; counted from free ClF3's Cl bonded to 3 F; its sort is unchecked against measurements", "r²SCAN": -9.25, "RPBE": -9.06, "PBEsol": -8.89}, {"member": "XeF2", "note": "3d5/2 of Xe, bonded to Ru of the surface; counted from free XeF2's Xe bonded to 2 F; its sort is unchecked against measurements", "r²SCAN": -4.66, "RPBE": -4.65, "PBEsol": -4.55}], "agreement": {"margin": 0.1, "all methods": {"on_each_member's_sign": {"agree": 7, "disagree": 0}, "on_each_pair's_order": {"agree": 21, "disagree": 0}}, "RPBE against r²SCAN": {"on_each_member's_sign": {"agree": 7, "disagree": 0}, "on_each_pair's_order": {"agree": 21, "disagree": 0}, "mean_difference": 0.0329, "mean_absolute_difference_as_percent_of_the_mean_size": 2.2, "mean_absolute_difference_in_changes_between_members_as_percent_of_their_mean_size": 9.5}, "PBEsol against r²SCAN": {"on_each_member's_sign": {"agree": 7, "disagree": 0}, "on_each_pair's_order": {"agree": 21, "disagree": 0}, "mean_difference": 0.224, "mean_absolute_difference_as_percent_of_the_mean_size": 3.1, "mean_absolute_difference_in_changes_between_members_as_percent_of_their_mean_size": 9.5}}}, {"quantity": "shift from the substrate's own line, of a surface atom that the species has changed, in eV", "methods_and_checks": ["Plane-wave PAW DFT in VASP 6.6.1, as the difference of total energies with and without a core hole, corrected on a surface for the hole's periodic images. Each functional takes the same structure, which r²SCAN+rVV10 in our DFT code relaxed, mostly from a learned potential's proposal. Each element's binding energies are tied to one measured line, so the functionals' agreement on their size shows little, and it's their changes between members that test them. The runs have a frozen core, and on our test molecules r²SCAN's 2p shifts of Al, Si, P and S were on average 6 to 7% larger than all-electron PySCF's, by up to 0.6 eV, and some metals' were off by as large a share or more. A small shift whose initial- and final-state parts nearly cancel can be off by a larger one. A member with unlike atoms of an element gives the sort that its note names. Unless the quantity names an element, that atom can be of another element from one member to the next, as the one that binds comes first. Outside metals each face has its own zero, its vacuum level, so a change of binding energy between faces includes that of their potentials, and spectra wouldn't show it as it stands. Members can differ in their site and coverage, and their own records have the known errors."], "members": [{"member": "HF", "note": "3d5/2 of surface Ru bonded to 6 Al and 4 Ru, and to F of the species; its sort is unchecked against measurements", "r²SCAN": -0.16, "RPBE": -0.16, "PBEsol": -0.14}, {"member": "F2", "note": "3d5/2 of surface Ru bonded to 6 Al and 4 Ru, and to F of the species; its sort is unchecked against measurements", "r²SCAN": -0.12, "RPBE": -0.14, "PBEsol": -0.11}, {"member": "NF3", "note": "3d5/2 of surface Ru bonded to 6 Al and 4 Ru, and to N of the species; its sort is unchecked against measurements", "r²SCAN": 0.66, "RPBE": 0.61, "PBEsol": 0.61}, {"member": "SF4", "note": "3d5/2 of surface Ru bonded to 6 Al and 4 Ru, and to S of the species; its sort is unchecked against measurements", "r²SCAN": 0.42, "RPBE": 0.38, "PBEsol": 0.39}, {"member": "SF6", "note": "2p3/2 of surface Al bonded to 6 Ru and 2 Al, and to 2 F of the species; its sort is unchecked against measurements", "r²SCAN": 1.42, "RPBE": 1.36, "PBEsol": 1.31}, {"member": "ClF3", "note": "3d5/2 of surface Ru bonded to 6 Al and 4 Ru, and to F of the species; its sort is unchecked against measurements", "r²SCAN": -0.19, "RPBE": -0.19, "PBEsol": -0.17}, {"member": "XeF2", "note": "3d5/2 of surface Ru bonded to 6 Al and 4 Ru, and to F of the species; its sort is unchecked against measurements", "r²SCAN": -0.15, "RPBE": -0.15, "PBEsol": -0.12}], "agreement": {"margin": 0.1, "all methods": {"on_each_member's_sign": {"agree": 7, "disagree": 0}, "on_each_pair's_order": {"agree": 15, "disagree": 0, "too_close_to_tell": 6}}, "RPBE against r²SCAN": {"on_each_member's_sign": {"agree": 7, "disagree": 0}, "on_each_pair's_order": {"agree": 15, "disagree": 0, "too_close_to_tell": 6}, "mean_difference": -0.0243, "mean_absolute_difference_as_percent_of_the_mean_size": 5.4, "mean_absolute_difference_in_changes_between_members_as_percent_of_their_mean_size": 4.5}, "PBEsol against r²SCAN": {"on_each_member's_sign": {"agree": 7, "disagree": 0}, "on_each_pair's_order": {"agree": 15, "disagree": 0, "too_close_to_tell": 6}, "mean_difference": -0.0157, "mean_absolute_difference_as_percent_of_the_mean_size": 8.7, "mean_absolute_difference_in_changes_between_members_as_percent_of_their_mean_size": 8.7}}}, {"quantity": "S 2p3/2 binding energy from the Fermi level, in eV", "methods_and_checks": ["Plane-wave PAW DFT in VASP 6.6.1, as the difference of total energies with and without a core hole, corrected on a surface for the hole's periodic images. Each functional takes the same structure, which r²SCAN+rVV10 in our DFT code relaxed, mostly from a learned potential's proposal. Each element's binding energies are tied to one measured line, so the functionals' agreement on their size shows little, and it's their changes between members that test them. The runs have a frozen core, and on our test molecules r²SCAN's 2p shifts of Al, Si, P and S were on average 6 to 7% larger than all-electron PySCF's, by up to 0.6 eV, and some metals' were off by as large a share or more. A small shift whose initial- and final-state parts nearly cancel can be off by a larger one. A member with unlike atoms of an element gives the sort that its note names. Unless the quantity names an element, that atom can be of another element from one member to the next, as the one that binds comes first. Outside metals each face has its own zero, its vacuum level, so a change of binding energy between faces includes that of their potentials, and spectra wouldn't show it as it stands. Members can differ in their site and coverage, and their own records have the known errors."], "members": [{"member": "SF4", "note": "2p3/2 of S in FS, bonded to F, and to 2 Ru of the surface; its sort is unchecked against measurements", "r²SCAN": 163.0, "RPBE": 163.03, "PBEsol": 163.1}, {"member": "SF6", "note": "2p3/2 of S in F3S, bonded to 3 F, and to Ru of the surface; its sort is unchecked against measurements", "r²SCAN": 167.06, "RPBE": 166.89, "PBEsol": 166.89}], "agreement": {"margin": 0.1, "all methods": {"on_each_member's_sign": {"agree": 2, "disagree": 0}, "on_each_pair's_order": {"agree": 1, "disagree": 0}}, "RPBE against r²SCAN": {"on_each_member's_sign": {"agree": 2, "disagree": 0}, "on_each_pair's_order": {"agree": 1, "disagree": 0}, "mean_difference": -0.07, "mean_absolute_difference_as_percent_of_the_mean_size": 0.1, "mean_absolute_difference_in_changes_between_members_as_percent_of_their_mean_size": 4.9}, "PBEsol against r²SCAN": {"on_each_member's_sign": {"agree": 2, "disagree": 0}, "on_each_pair's_order": {"agree": 1, "disagree": 0}, "mean_difference": -0.035, "mean_absolute_difference_as_percent_of_the_mean_size": 0.1, "mean_absolute_difference_in_changes_between_members_as_percent_of_their_mean_size": 6.7}}}]}